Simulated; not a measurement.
{"material": "amorphous Al₅₈B₄₂ oxynitride with 24% N", "family": "silicate glasses and oxynitrides", "design": {"base": "B", "second": "Al", "second_percent": 58, "third": null, "third_percent": 0, "fourth": null, "fourth_percent": 0, "nitrogen": 24}, "nominal_atomic_percent": {"Al": 24.79, "B": 17.95, "N": 13.74, "O": 43.51}, "method": "The learned potential PET-MAD-S 1.6 cooled 6 melts of about 99 atoms (starting temperature 3400 to 3900 K) at 92 to 110 K/ps, with its pressure corrected to DFT's, to 45% of their starting temperature, and then to 300 K in a few ps. r²SCAN+rVV10 then relaxed each glass's atoms and volume at 0 K. Springs kept the hot anions from pairing. So fast a quench leaves more disorder than a real glass has, and the composition may really crystallise or unmix. VASP then calculated the cells in r²SCAN+rVV10 at one k-point, without spin. A cell counts as relaxed if no force is over 0.15 eV/Å. A learned potential proposes how the ions follow a strain or a field, and directions in which it slides are pinned. That can leave one cell's modulus a fifth too high. The moduli are Voigt's averages, an upper bound. Neighbours are counted within 1.32 times the cation's usual distance to its three nearest anions, and their means are over the cations. The mean bond length averages each kind of bond's median. The formation energy is from the elements' crystals and molecules, whose runs had their own cutoff and k-meshes, with no correction. The electrons' responses are plain r²SCAN's. The spectrum is of independent electrons on a finer mesh, with the empty bands raised by HSE06's shift. Tauc's line is fitted where α is 30,000 to 200,000 per cm, and no gap is given where it ends well below the cells' lowest transitions. The index is at 633 nm, from ε∞ in a finite field, with that spectrum's dispersion.", "check_against_measurements": {"summary": "Against measurements on dense films and bulk glasses of oxides and oxynitrides, this method's mean error, and its root-mean-square error in a change, were: density 1% low and 5% (45 cases); Young's modulus 18% low and 21% (29 cases); index 1% high and 3% (34 cases); dielectric constant κ 3% low and 37% (76 cases); Tauc gap 13% low and 23% (31 cases, and 1 with no value). Over amorphous materials of all sorts, they were 1% high and 2% for 50 bond lengths, and 1% high and 13% for 53 coordination numbers. No formation energy or thermal conductivity was compared.", "properties": {"density": {"bar": "met", "least_change_taken_as_resolved": "12%"}, "Young's modulus": {"bar": "missed, with an error in a change of 21% (23% among films), against a bar of 11% and 64% for predicting no change", "least_change_taken_as_resolved": "26%"}, "refractive index": {"bar": "missed, with an error in a change of 4.1% among films, against a bar of 3.5% and 19% for predicting no change", "least_change_taken_as_resolved": "7%"}, "dielectric constant κ": {"bar": "missed, with an error in a change of 37% (45% among films), against a bar of 15% and 90% for predicting no change", "least_change_taken_as_resolved": "57%"}, "Tauc gap": {"bar": "missed, with an error in a change of 23%, against a bar of 9% and 39% for predicting no change", "least_change_taken_as_resolved": "26%"}, "mean bond length": {"bar": "missed, with an error in a change of 2.7% among films, against a bar of 2% and 22% for predicting no change", "least_change_taken_as_resolved": "4%"}, "mean coordination number": {"bar": "missed, with an error in a change of 13% (15% among films), against a bar of 10% and 69% for predicting no change", "least_change_taken_as_resolved": "17%"}}}, "density_g_per_cm3": {"mean": 2.779, "standard_error": 0.019, "cells": 6}, "youngs_modulus_gpa": {"mean": 141.31, "standard_error": 4.581, "cells": 6}, "refractive_index": {"mean": 1.724, "standard_error": 0.007, "cells": 4}, "static_dielectric_constant": {"mean": 7.409, "standard_error": 0.316, "cells": 4}, "tauc_gap_ev": {"mean": 5.44, "standard_error": 0.148, "cells": 4}, "mean_coordination": {"mean": 3.874, "standard_error": 0.03, "cells": 6}, "mean_bond_length_angstrom": {"mean": 1.694, "standard_error": 0.004, "cells": 6}, "formation_energy_ev_per_atom": {"mean": -2.46, "standard_error": 0.009, "cells": 6}, "reuss_lower_bound_on_youngs_modulus_gpa": 131.998, "neighbours": {"Al": {"N": {"number": 1.082, "median_distance_angstrom": 1.88}, "O": {"number": 3.374, "median_distance_angstrom": 1.818}}, "B": {"N": {"number": 1.075, "median_distance_angstrom": 1.438}, "O": {"number": 1.991, "median_distance_angstrom": 1.403}}, "N": {"Al": {"number": 1.963, "median_distance_angstrom": 1.88}, "B": {"number": 1.407, "median_distance_angstrom": 1.438}}, "O": {"Al": {"number": 1.922, "median_distance_angstrom": 1.818}, "B": {"number": 0.818, "median_distance_angstrom": 1.403}}}, "spectrum": {"note": "Near and below the gap it includes the defect states that so fast a quench leaves.", "photon_energy_ev": [4.4, 4.9, 5.4, 5.9, 6.4, 6.9, 7.4, 7.9, 8.4], "epsilon_2": [0.001, 0.013, 0.023, 0.1, 0.287, 0.673, 0.978, 1.324, 1.672]}, "notes_on_the_results": {"remarks": ["HSE06's highest filled and lowest empty levels at Γ, which may be a defect's, lie 4.66, 5.45, 4.45, 4.55 eV apart in the cells. It puts the six levels on each side of the gap 0.97 eV further apart, on average, than r²SCAN does.", "Tauc's line is fitted to the cells' mean r²SCAN spectrum of independent electrons, raised by that much, where α is 30,000 to 200,000 cm⁻¹. α first reaches 10,000 cm⁻¹ at 5.65 eV and 100,000 cm⁻¹ at 6.80 eV.", "The cells' own indices are 1.728, 1.736, 1.705, 1.727, and those cells' mean density is 2.795 g/cm³."]}, "run_times": ["melt and quench on the learned potential PET-MAD-S 1.6 (with VASP's single points, to correct its pressure), 6 runs (96 to 103 atoms): 4,920 to 7,022 s each on 4 vCPUs (AMD EPYC).", "r²SCAN+rVV10 relaxation in VASP, 6 runs (96 to 103 atoms): 177 to 453 s each on 16 vCPUs (AMD EPYC, Intel Xeon).", "r²SCAN response to a field in VASP, 4 runs (96 to 98 atoms): 392 to 632 s each on 16 vCPUs (AMD EPYC, Intel Xeon).", "r²SCAN+rVV10 force constants in VASP, 4 runs (96 to 98 atoms): 321 to 579 s each on 16 vCPUs (AMD EPYC).", "r²SCAN+rVV10 elastic constants in VASP, 6 runs (96 to 103 atoms): 442 to 840 s each on 16 vCPUs (AMD EPYC, Intel Xeon).", "HSE06 levels in VASP, 4 runs (96 to 98 atoms): 77 to 129 s each on 16 vCPUs (AMD EPYC, Intel Xeon).", "r²SCAN optical spectrum in VASP, 4 runs (96 to 98 atoms): 283 to 598 s each on 16 vCPUs (AMD EPYC, Intel Xeon)."]}